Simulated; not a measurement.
{"formula": "(NH4)2TiF5", "space_group": "Pnma", "property": "band gap", "method": {"name": "HSE06, without phonons or spin–orbit coupling", "program": "dft", "known_error": "In our tests on 44 magnetic insulators of 3d metals, HSE06 missed the measured gap, mostly an edge of absorption, by 0.7 eV on average, and was usually too wide."}, "notes": ["Excitations within a partly filled d shell can absorb light far below this gap.", "The remaining notes are on the crystal's structure and ground state.", "r²SCAN+U+rVV10 can choose the wrong magnetic order, or give one to a crystal that really has none.", "A U can give moments to a compound with one d electron that really has none, as it does the metal SrVO₃, and VO₂, whose ions really pair."], "caution": "The crystal's structure or ground state is in some doubt; see the notes after the results.", "structure": {"cell": {"a": 6.081, "b": 7.645, "c": 11.296}, "sites": [["N", "4c", 0.0147, 0.25, 0.3585], ["N", "4c", 0.4498, 0.25, 0.796], ["H", "4c", 0.073, 0.25, 0.6415], ["H", "4c", 0.304, 0.25, 0.841], ["H", "4c", 0.3868, 0.25, 0.0829], ["H", "4c", 0.4552, 0.25, 0.2263], ["H", "8d", 0.0335, 0.6385, 0.2454], ["H", "8d", 0.1117, 0.1419, 0.3708], ["Ti", "4a", 0, 0, 0], ["F", "4c", 0.1204, 0.25, 0.9836], ["F", "8d", 0.1129, 0.5338, 0.8346], ["F", "8d", 0.2223, 0.0637, 0.5612]], "relaxed_in": "r²SCAN+U+rVV10 (U = 1.4 eV on Ti)", "starting_structure": "a measured one from the Crystallography Open Database"}, "values": {"band_gap_eV": 3.35, "gap_type": "direct", "valence_top_at": "Γ", "conduction_bottom_at": "Γ", "least_direct_gap_eV": 3.35, "sizes_of_the_largest_moments_within_atomic_spheres_μB": {"Ti": 0.69}}, "ground_state": {"method": "r²SCAN+U+rVV10", "program": "dft", "energy_above_hull_meV_per_atom": 0, "band_gap_eV": 2.08, "magnetic_order": "ferromagnetic", "kind_of_order_is_decided_in_this_method": false}, "notes_on_the_results": {"notes": ["Both edges belong to the majority spin.", "The remaining notes are on the crystal's structure and ground state.", "The magnetic order is undecided, since the lowest states are too close to rank with confidence."]}, "run_times": {"this_property": ["HSE06 single point with band energies (64 atoms, 18 k-points, bands at 6 k-points, spin-polarised): 2.0 min on 16 vCPUs (AMD EPYC)."]}}